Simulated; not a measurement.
{"material": "amorphous Sb₃₀Te₃₈Se₃₂", "family": "selector and phase-change alloys", "design": {"base": "Te", "second": "Sb", "second_percent": 30, "third": "Se", "third_percent": 32, "fourth": null, "fourth_percent": 0}, "nominal_atomic_percent": {"Sb": 30.0, "Se": 32.0, "Te": 38.0}, "method": "One cell of this glass, which learned potentials quenched from the melt and DFT then relaxed. One cell's values scatter about the glass's. The melts were cooled under a load, which was chosen to bring six trial glasses near their measured densities. So fast a quench leaves more disorder than a real glass has, and the composition may really crystallise or unmix. VASP then calculated the cells in r²SCAN+rVV10 at one k-point, without spin. A cell counts as relaxed if no force is over 0.15 eV/Å. A learned potential proposes how the ions follow a strain or a field, and directions in which it slides are pinned. That can leave one cell's modulus a fifth too high. The moduli are Voigt's averages, an upper bound. Neighbours are counted within 0.4 Å of the sum of their covalent radii but not across four-membered rings, and their means are over the atoms. The mean bond length averages each kind of bond's median. The formation energy is from the elements' crystals and molecules, whose runs had their own cutoff and k-meshes, with no correction. The electrons' responses are plain r²SCAN's. The spectrum is of independent electrons on a finer mesh, with the empty bands raised by HSE06's shift. Tauc's line is fitted where α is 100,000 to 400,000 per cm. The index is at 1550 nm, from that spectrum alone. The index leaves out the defects' absorption, below the Tauc gap or under 0.25 eV in r²SCAN. A nearly gapless cell's index can be a fifth from the others'.", "check_against_measurements": {"summary": "Against measurements on chalcogenide films and glasses, this method's mean error, and its root-mean-square error in a change, were: density 3% low and 4% (32 cases, and 1 with no value); Young's modulus 14% low and 20% (32 cases); index 7% high and 11% (18 cases); dielectric constant κ 4% high and 24% (8 cases, and 2 with no value); Tauc gap 22% low and 29% (27 cases). Over amorphous materials of all sorts, they were 1% high and 2% for 50 bond lengths, and 1% high and 13% for 53 coordination numbers. Between like materials the Tauc gap did no better than predicting no change. There were too few cases to judge dielectric constant κ. No formation energy or thermal conductivity was compared.", "properties": {"density": {"bar": "met", "least_change_taken_as_resolved": "10%"}, "Young's modulus": {"bar": "missed, with an error in a change of 20%, against a bar of 13% and 44% for predicting no change", "least_change_taken_as_resolved": "22%"}, "refractive index": {"bar": "missed, with an error in a change of 11%, against a bar of 3.5% and 22% for predicting no change", "least_change_taken_as_resolved": "13%"}, "mean bond length": {"bar": "missed, with an error in a change of 2.7% among films, against a bar of 2% and 22% for predicting no change", "least_change_taken_as_resolved": "4%"}, "mean coordination number": {"bar": "missed, with an error in a change of 13% (15% among films), against a bar of 10% and 69% for predicting no change", "least_change_taken_as_resolved": "17%"}}, "failed": {"Tauc gap, between like materials": "an error in a change of 29%, against a bar of 9% and 24% for predicting no change"}}, "atoms_in_the_cell": {"Sb": 30, "Se": 32, "Te": 38}, "density_g_per_cm3": 5.576, "youngs_modulus_gpa": 20.695, "mean_coordination": 2.44, "mean_bond_length_angstrom": 2.753, "formation_energy_ev_per_atom": -0.063, "bulk_modulus_gpa": 17.266, "shear_modulus_gpa": 7.958, "failures": [], "structure_from_the_learned_potential": {"cubic_cell_side_angstrom": 14.797, "positions_angstrom": {"Sb": [[6.436, 6.31, 0.473], [7.356, 4.331, 7.568], [4.766, 7.243, 4.392], [13.466, 0.946, 11.095], [3.046, 10.423, 5.153], [4.298, 5.199, 11.237], [12.502, 8.824, 1.567], [6.872, 14.527, 4.9], [8.858, 0.728, 7.953], [3.717, 0.411, 7.468], [14.152, 6.289, 2.946], [9.551, 10.91, 3.484], [9.237, 11.157, 11.408], [5.272, 10.847, 12.673], [3.406, 7.629, 8.438], [7.269, 14.488, 11.529], [11.66, 13.001, 8.291], [13.942, 10.819, 5.771], [0.324, 2.338, 1.078], [11.524, 2.124, 2.858], [12.606, 12.871, 1.276], [0.384, 12.079, 9.996], [1.732, 14.045, 12.909], [1.392, 4.071, 8.859], [12.174, 6.631, 6.143], [9.357, 7.762, 11.669], [9.687, 3.724, 14.38], [4.86, 11.449, 8.872], [2.668, 5.967, 0.728], [4.823, 2.489, 0.127]], "Se": [[2.859, 12.67, 7.681], [3.354, 9.729, 10.099], [1.248, 9.812, 6.978], [9.282, 13.97, 5.629], [11.859, 12.825, 3.738], [12.67, 12.63, 10.701], [12.113, 4.96, 3.71], [14.573, 7.216, 5.418], [5.061, 0.597, 13.239], [3.284, 14.453, 5.02], [4.67, 12.924, 11.076], [11.395, 9.003, 3.909], [5.911, 8.74, 2.479], [3.482, 2.977, 9.894], [2.081, 6.422, 10.593], [6.582, 4.112, 13.732], [7.588, 9.336, 10.536], [4.633, 5.112, 2.199], [6.195, 14.209, 7.394], [13.835, 0.88, 2.881], [8.691, 2.604, 6.137], [1.284, 14.682, 10.377], [5.604, 6.584, 9.299], [14.023, 13.068, 7.11], [8.547, 8.069, 14.093], [8.457, 12.847, 9.617], [11.562, 0.782, 8.282], [0.974, 11.589, 12.553], [5.002, 9.074, 6.454], [2.581, 8.406, 3.484], [14.15, 0.248, 13.56], [11.997, 2.742, 0.388]], "Te": [[8.268, 5.201, 11.241], [12.066, 8.916, 8.212], [8.724, 8.285, 7.223], [7.144, 2.365, 2.569], [0.736, 12.302, 3.843], [3.693, 1.773, 3.622], [0.561, 1.529, 7.592], [0.025, 7.959, 13.807], [2.541, 3.806, 13.701], [2.365, 0.424, 1.416], [7.68, 12.002, 13.645], [14.729, 3.555, 11.403], [8.458, 1.06, 0.139], [10.926, 2.471, 11.684], [4.814, 3.291, 6.049], [0.08, 10.84, 1.624], [8.672, 10.917, 6.222], [4.434, 7.529, 13.649], [8.421, 8.338, 2.89], [5.579, 13.4, 1.405], [14.356, 8.871, 9.764], [13.651, 5.513, 14.583], [12.873, 4.369, 7.789], [12.94, 9.051, 12.173], [14.014, 2.986, 5.647], [7.957, 6.296, 5.432], [7.126, 2.15, 10.055], [10.957, 6.717, 14.686], [1.33, 4.232, 3.051], [6.325, 11.953, 3.737], [10.909, 10.789, 0.277], [2.871, 5.191, 6.252], [3.802, 11.698, 0.208], [9.988, 14.732, 12.691], [9.746, 5.307, 8.914], [12.454, 5.049, 11.012], [8.895, 4.448, 2.31], [10.062, 14.413, 2.05]]}}, "structure_relaxed_by_dft": {"cubic_cell_side_angstrom": 14.864, "positions_angstrom": {"Sb": [[6.388, 6.448, 0.654], [7.427, 4.344, 7.894], [4.665, 7.071, 4.398], [13.452, 0.972, 11.005], [3.121, 10.331, 5.084], [4.398, 5.035, 11.156], [12.578, 8.9, 1.55], [6.64, 14.77, 5.128], [9.133, 0.773, 7.928], [3.695, 0.304, 7.596], [14.347, 6.292, 2.994], [9.86, 11.086, 3.512], [9.346, 11.124, 11.365], [5.352, 10.78, 12.578], [3.427, 7.577, 8.46], [7.302, 14.428, 11.459], [11.828, 12.843, 8.219], [14.121, 10.713, 5.776], [0.213, 2.165, 0.986], [11.607, 1.833, 3.068], [12.706, 13.025, 1.266], [0.45, 12.125, 10.001], [1.627, 14.162, 12.926], [1.244, 4.238, 8.903], [12.121, 6.576, 5.973], [9.38, 7.946, 12.209], [9.644, 3.739, 14.81], [4.939, 11.42, 8.723], [2.579, 5.92, 0.58], [4.842, 2.475, 14.773]], "Se": [[2.854, 12.656, 7.648], [3.476, 9.706, 10.07], [1.397, 9.761, 6.966], [9.178, 14.353, 5.592], [11.953, 12.816, 3.801], [12.787, 12.649, 10.658], [12.161, 5.083, 3.67], [14.614, 7.065, 5.522], [5.075, 0.731, 12.907], [3.339, 14.487, 5.087], [4.804, 12.83, 10.966], [11.481, 9.056, 3.956], [5.899, 8.764, 2.574], [3.351, 3.049, 9.744], [2.188, 6.417, 10.711], [6.769, 4.234, 13.897], [7.552, 9.393, 10.694], [4.486, 5.022, 2.114], [6.164, 14.275, 7.721], [13.991, 0.597, 2.842], [9.011, 2.869, 6.406], [1.326, 14.807, 10.417], [5.642, 6.55, 9.301], [14.181, 13.002, 7.062], [8.267, 8.47, 14.447], [8.729, 12.884, 9.591], [11.747, 0.599, 7.994], [1.064, 11.671, 12.55], [5.042, 8.888, 6.42], [2.547, 8.318, 3.451], [14.061, 0.218, 13.5], [11.986, 2.609, 0.625]], "Te": [[8.41, 5.299, 11.513], [12.352, 9.051, 8.189], [9.181, 8.748, 7.288], [6.909, 2.22, 2.696], [0.903, 12.224, 3.813], [3.682, 1.692, 3.589], [0.493, 1.636, 7.676], [14.775, 7.783, 13.935], [2.492, 3.743, 13.625], [2.532, 0.472, 1.325], [7.688, 12.254, 13.468], [14.632, 3.623, 11.37], [8.408, 1.0, 0.174], [10.978, 2.513, 11.799], [5.154, 3.493, 5.996], [0.073, 11.048, 1.468], [8.816, 11.269, 6.206], [4.404, 7.466, 13.804], [8.363, 8.276, 3.174], [5.583, 13.589, 1.321], [14.607, 8.985, 9.884], [13.332, 5.442, 14.649], [12.402, 4.223, 7.691], [13.097, 9.107, 12.224], [13.948, 2.992, 5.74], [8.124, 6.804, 5.512], [6.83, 2.734, 10.1], [10.817, 6.843, 0.068], [1.202, 3.985, 3.058], [6.448, 12.274, 3.657], [11.021, 10.876, 0.273], [2.947, 5.101, 6.189], [3.932, 11.745, 0.114], [9.971, 14.839, 12.778], [9.865, 5.761, 9.19], [12.309, 5.185, 11.104], [9.054, 3.986, 2.745], [9.989, 14.466, 2.059]]}}, "run_times": ["melt and quench on a learned NEP in LAMMPS, and an anneal on PET-MAD-S 1.6, 6 runs (100 atoms): 874 to 1,027 s each on 4 vCPUs (AMD EPYC).", "r²SCAN+rVV10 relaxation in VASP, 5 runs (100 atoms): 978 to 2,810 s each on 16 vCPUs (AMD EPYC, Intel Xeon).", "r²SCAN response to a field in VASP, 2 runs (100 atoms): 2,956 to 4,136 s each on 16 vCPUs (AMD EPYC).", "r²SCAN+rVV10 force constants in VASP, 2 runs (100 atoms): 896 to 1,034 s each on 16 vCPUs (AMD EPYC).", "r²SCAN+rVV10 elastic constants in VASP, 4 runs (100 atoms): 1,010 to 1,660 s each on 16 vCPUs (AMD EPYC, Intel Xeon).", "HSE06 levels in VASP, 3 runs (100 atoms): 170 to 294 s each on 16 vCPUs (AMD EPYC).", "r²SCAN optical spectrum in VASP, 3 runs (100 atoms): 474 to 734 s each on 16 vCPUs (AMD EPYC, Intel Xeon).", "r²SCAN response to a field in VASP, with no result: 127 s on 16 vCPUs (AMD EPYC).", "r²SCAN+rVV10 elastic constants in VASP, with no result: 289 s on 16 vCPUs (Intel Xeon)."]}